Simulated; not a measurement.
{"formula": "TiVMoPt", "space_group": "F-43m", "property": "magnetic moments under pressure", "method": {"name": "r²SCAN, from cells of slightly less and more volume with the shape and atoms relaxed, at 0 K", "program": "dft", "known_error": "In our tests of r²SCAN on three strongly magnetic metals, the net moment's fall with pressure was within 12% of the measured one in two of them, but three times too small in YFe₂, and in 29 crystals whose d ln m/d ln V was 1 or more, another meta-GGA found no magnetic order in half, and typically differed by a factor of two in the rest."}, "notes": ["The values leave out spin–orbit coupling.", "The remaining notes are on the crystal's structure and ground state.", "r²SCAN can give a metal moments that are too large, or that the real one lacks, and can choose the wrong order."], "structure": {"cell": {"a": 6.194}, "sites": [["Ti", "4a", 0, 0, 0], ["V", "4b", 0.5, 0.5, 0.5], ["Mo", "4c", 0.25, 0.25, 0.25], ["Pt", "4d", 0.75, 0.75, 0.75]], "relaxed_in": "r²SCAN", "starting_structure": "a calculated one from the Alexandria database"}, "values": {"log_moment_slope_with_log_volume": 4.64, "hydrostatic_bulk_modulus_GPa": 206}, "ground_state": {"method": "r²SCAN", "program": "dft", "energy_above_hull_meV_per_atom": 91, "magnetic_order": "ferromagnetic"}, "notes_on_the_results": {"notes": ["With 2% less and more volume (steps of 0.02 in ln V), and the shape and atoms relaxed, in the same magnetic order, the pressure changes by +4.30 and −3.93 GPa, which is a bulk modulus of 206 GPa.", "The integral of the spin density's size, which is 0.49 μB per atom, changes by −9.47% when squeezed and by +9.07% when stretched, so d ln m/d ln V is 4.64. The net moment changes by −0.051 and +0.035 μB per formula unit."]}, "run_times": {"this_property": ["r²SCAN relaxation in a fixed cell, 3 runs (4 atoms, 15×15×15 k-mesh, spin-polarised, 1 step): 10 to 14 s each on 16 vCPUs (Intel Xeon), summing to 35 s."]}}